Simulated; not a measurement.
{"formula": "Li3CeBi2Se6", "space_group": "C2/m", "property": "effective masses", "method": {"name": "r²SCAN without spin–orbit coupling or phonons, as the bare bands' conductivity masses, averaged over each edge's carriers at 300 K", "program": "The DFT code and BoltzTraP2 26.3.1", "known_error": "We have no test on magnets or on bands as narrow as its holes', whose masses depend strongly on the functional, and whose real carriers often hop as small polarons."}, "notes": ["A carrier's mass is the harmonic mean over directions.", "The distance to the next band is the least at one k-point, among the states within 0.1 eV of the edge.", "A density-of-states mass is that of one band with both spins which would hold as many carriers.", "Spin–orbit coupling on its heavy atoms can change the masses markedly.", "The moments are held in their order, which a real crystal may have lost at 300 K. Another order, even of nearly the same energy, can halve or double a heavy mass.", "Values are capped at 50 mₑ. A heavier mass is only rough, and the interpolation's noise can make it far too light.", "Coordinates of k are in the reciprocal axes of the conventional cell.", "The remaining notes are on the crystal's structure and ground state.", "r²SCAN leaves the 4f electron of trivalent Ce at the Fermi level, which can make an insulator a metal. A partly filled 4f shell has several states in r²SCAN, and a calculation can end in one that is up to 0.1 eV per atom above the lowest.", "The ground state leaves out spin–orbit coupling, which may narrow or close its gap.", "r²SCAN can choose the wrong magnetic order, or give one to a crystal that really has none."], "caution": "Some of these results are doubtful; see the notes after them.", "values": {"electron_mass_mₑ": 1.8, "electron_masses_by_direction_mₑ": {"at 2° from a": 1.3, "along b": 1.9, "at 2° from the normal to the ab plane": 2.4}, "electron_density_of_states_mass_mₑ": 1.6, "effective_density_of_conduction_states_at_300_K_per_cm3": 5e+19, "conduction_bottom_at": "zone-boundary point k = (0.5, 0.5, −0.5)", "distance_to_the_next_conduction_band_of_its_spin_eV": 0.08, "distance_to_the_conduction_bottom_of_the_other_spin_eV": 0.23, "hole_mass_mₑ": "over 50", "hole_masses_by_direction_mₑ": {"along [101]": "over 50", "at 3° from [10−1]": "over 50", "along b": "over 50"}, "hole_density_of_states_mass_mₑ": 24, "effective_density_of_valence_states_at_300_K_per_cm3": 2.9e+21, "valence_top_at": "zone-boundary point k = (0.5, 0.5, 0)", "distance_to_the_next_valence_band_of_its_spin_eV": 0.96, "distance_to_the_valence_top_of_the_other_spin_eV": 0.96}, "structure": {"cell": {"a": 7.206, "b": 12.516, "c": 6.995, "beta": 109.61}, "sites": [["Li", "2a", 0, 0, 0], ["Li", "4g", 0, 0.3176, 0], ["Ce", "2d", 0, 0.5, 0.5], ["Bi", "4h", 0, 0.165, 0.5], ["Se", "4i", 0.2469, 0, 0.7619], ["Se", "8j", 0.2463, 0.1684, 0.2394]], "relaxed_in": "r²SCAN", "starting_structure": "a calculated one from the Alexandria database"}, "ground_state": {"method": "r²SCAN", "program": "dft", "energy_above_hull_meV_per_atom": 0, "magnetic_order": "ferromagnetic", "kind_of_order_is_decided_in_this_method": false}, "notes_on_the_results": {"notes": ["The valence band comes within 0.02 eV of its top at the zone-boundary point k = (0.5, 0.5, −0.5) too.", "Holes, whose edge lies at the zone-boundary point k = (0.5, 0.5, 0): 1200 mₑ along [101], 2600 at 3° from [10−1] and 3900 along b, with a harmonic mean of 2100. Their band comes within 0.02 eV of that edge at the zone-boundary point k = (0.5, 0.5, −0.5), where the gap counts as direct. Their density-of-states mass, that of one band with both spins which would hold as many carriers as all their valleys do, is 23.6 mₑ. At the edge's own wavevector, the next band of its spin lies 1.11 eV lower. Among the states within 0.1 eV of the edge, that vertical distance falls to about 0.96 eV. The other spin's edge lies about 0.96 eV lower.", "HSE06 puts the conduction bottom near k = (0, 0, 0.33), so the electrons' masses may differ from these.", "HSE06 puts the valence top at zone-boundary point k = (0, 1, 0), so the holes' masses may differ from these.", "The gap of these bands, 0.94 eV, is well under HSE06's, 2.39, so their edges may be other states than the real ones, or have other shapes.", "The conduction band may be cerium's 4f, which r²SCAN misplaces.", "The remaining notes are on the crystal's structure and ground state.", "The magnetic order is undecided, since the lowest states are too close to rank with confidence.", "The gap depends on the order: in r²SCAN and on the same k-points, another state, with opposed spins and no net moment, has a gap that is 0.06 eV wider.", "Beside the open 4f shell of trivalent Ce, the gap in r²SCAN usually opens at the 4f levels, and one of this size was typically a third of HSE06's in our tests."]}, "run_times": {"this_property": ["r²SCAN single point with band energies, 5 runs (12 atoms, 192 k-points, spin-polarised): from 3.5 min (bands at 64 k-points) to 4.5 min (bands at 320 k-points) on 16 vCPUs (Intel Xeon), summing to 20 min.", "BoltzTraP2, band interpolation and Boltzmann transport (12 atoms, 7 bands, 575 irreducible k-points): 5 s on 4 vCPUs (AMD EPYC).", "Together these used 5.4 vCPU-hours."]}}